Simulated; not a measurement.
{"formula": "Zn2PtO4", "space_group": "Imma", "property": "spin–orbit splittings at the band edges", "method": {"name": "r²SCAN with spin–orbit coupling", "program": "dft", "known_error": "In our tests on 11 semiconductors with no atom heavier than tellurium, r²SCAN's split-off energies were typically 5% under the measured ones (in Carrier and Wei, arXiv:cond-mat/0403409), while its gaps are usually too narrow, and its spin splittings have had only one test against measurement (Sakano et al., arXiv:1205.3005)."}, "notes": ["The bands, and so the gap, were made self-consistent with spin–orbit coupling, with no atom moved.", "The crystal has an inversion, which with time reversal keeps every level twofold, so no band's spins are split.", "Coordinates of k are in the reciprocal axes of the conventional cell.", "The remaining notes are on the crystal's structure and ground state.", "The gap of an oxide of Zn, Cd, In or tetravalent Sn in r²SCAN is often half the real one."], "structure": {"cell": {"a": 5.882, "b": 6.129, "c": 8.672}, "sites": [["Zn", "4c", 0.25, 0.25, 0.25], ["Zn", "4e", 0, 0.25, 0.6487], ["Pt", "4a", 0, 0, 0], ["O", "8h", 0, 0.0183, 0.233], ["O", "8i", 0.2271, 0.25, 0.9989]], "relaxed_in": "r²SCAN", "starting_structure": "a calculated one from the Materials Project"}, "values": {"r²SCAN_gap_without_the_coupling_eV": 1.0, "r²SCAN_gap_with_the_coupling_eV": 1.09, "valence_top_at": "Γ", "conduction_bottom_at": "zone-boundary point k = (0, 0, 1)", "valence_spin_splitting_meV": 0, "valence_spin_splitting_coefficient_α_eV_Å": 0, "conduction_spin_splitting_meV": 0, "conduction_spin_splitting_coefficient_α_eV_Å": 0}, "ground_state": {"method": "r²SCAN", "program": "dft", "energy_above_hull_meV_per_atom": 13, "magnetic_order": "none"}, "notes_on_the_results": {"notes": ["Without the coupling, neither edge is a threefold level that lies clear of the other bands, so no split-off energy is given.", "The remaining notes are on the crystal's structure and ground state.", "The crystal lies 13 meV per atom above another structure of this formula, one built by analogy with a form of Zn₂TiO₄, in space group P4_322."]}, "run_times": {"this_property": ["r²SCAN+SOC single point with band energies (14 atoms, 4×4×4 k-mesh, with a search for the band edges over many further k-points): 10 s on 16 vCPUs (AMD EPYC)."]}}